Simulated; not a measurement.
{"formula": "Sc2Pd4Au3", "space_group": "C2/m", "property": "relaxed structure and formation energy", "method": {"name": "r²SCAN", "program": "dft", "known_error": "On alloys and other crystals with few anions or none in our tests, it missed measured formation enthalpies by 0.05 eV per atom and volumes by 1.5% on average. Its competing phases and elements may have used any of our builds. Put on one zero, their energies agreed within 0.13 meV per atom in nine of ten, but about one magnetic run in fifty ended in another state."}, "notes": ["A learned potential took the relaxation's first steps, and DFT finished it. No distortion of lower symmetry was looked for, except any that an order of spins or orbitals brings, so the crystal may be unstable against one.", "The values with spin–orbit coupling rest on a further run, with no atom moved. All the others leave it out.", "The hull is built from a list of measured and predicted phases of these elements, in the same method. Most of those were relaxed by a learned potential and then loosely by DFT, which in a few left the potential's cell as it was.", "In our tests the cohesive energies of 22 transition metals missed by 0.4 eV per atom on average, and a compound carries its elements' errors in proportion.", "The states at the Fermi level are averaged over about 0.1 eV.", "A label such as Pd1 counts that element's sites, in the structure's order.", "The formation energy is relative to hcp Sc (ferromagnetic in r²SCAN, unlike the real metal; the moments lower that metal by about 40 meV per Sc atom), fcc Pd (ferromagnetic in r²SCAN, unlike the real metal; the moments lower that metal by about 10 meV per Pd atom) and fcc Au.", "Our list of phases has no other structure of this formula, so none was compared."], "structure": {"cell": {"a": 8.964, "b": 4.089, "c": 8.528, "beta": 107.06}, "sites": [["Sc", "4i", 0.3306, 0, 0.7795], ["Pd", "4i", -0.0001, 0, 0.6719], ["Pd", "4i", 0.3335, 0, 0.1069], ["Au", "2a", 0, 0, 0], ["Au", "4i", 0.3364, 0, 0.4438]], "relaxed_in": "r²SCAN", "before_relaxation": {"source": "a calculated one from the Alexandria database", "space_group": "C2/m", "cell": {"a": 9.026, "b": 4.127, "c": 8.61, "beta": 107.07}, "sites": [["Sc", "4i", 0.3309, 0, 0.7797], ["Pd", "4i", 0.0002, 0, 0.6716], ["Pd", "4i", 0.3337, 0, 0.107], ["Au", "2a", 0, 0, 0], ["Au", "4i", 0.3361, 0, 0.4437]]}}, "values": {"formation_energy_eV_per_atom": -0.732, "energy_above_hull_meV_per_atom": 44, "cohesive_energy_eV_per_atom": 4.59, "band_gap_eV": 0.0, "states_at_fermi_level_per_eV_per_atom": 0.46, "unenhanced_sommerfeld_coefficient_mJ_per_K2_per_mol_of_atoms": 1.08, "density_g_per_cm3": 12.3, "volume_Å3_per_atom": 16.6, "magnetic_order": "none", "formation_energy_with_spin_orbit_eV_per_atom": -0.739, "band_gap_with_spin_orbit_eV": 0.0, "states_at_fermi_level_with_spin_orbit_per_eV_per_atom": 0.47, "dimensions_of_bonding": 3, "is_polar": false, "nearest_neighbours_Å": {"Sc–Pd": 2.78, "Pd–Au": 2.8, "Au–Au": 2.81}, "neighbours": {"Sc": "7 Pd at 2.78 to 2.88 Å and 5 Au (1 at 2.88 and 4 at 2.89 Å) [cuboctahedron]", "Pd1": "6 Au at 2.80 to 2.90 Å, 3 Sc (1 at 2.83 and 2 at 2.85 Å) and 3 Pd (2 at 2.88 and 1 at 2.93 Å) [cuboctahedron]", "Pd2": "4 Sc (1 at 2.78, 2 at 2.85 and 1 at 2.88 Å), 4 Au (2 at 2.83, 1 at 2.86 and 1 at 2.87 Å) and 4 Pd (2 at 2.85 and 2 at 2.88 Å) [cuboctahedron]", "Au1": "8 Pd (2 at 2.80, 4 at 2.83 and 2 at 2.86 Å) and 4 Sc at 2.89 Å [cuboctahedron]", "Au2": "3 Au (1 at 2.81 and 2 at 2.89 Å), 6 Pd at 2.86 to 2.90 Å and 3 Sc (1 at 2.88 and 2 at 2.89 Å) [cuboctahedron]"}, "lowest_mixture_of_other_formulas": [{"formula": "ScPd2Au", "space_group": "P4/mmm", "share_of_atoms": 0.622, "formation_energy_eV_per_atom": -0.866, "structure_is_from": "OQMD"}, {"formula": "ScPd3Au2", "space_group": "Cmmm", "share_of_atoms": 0.267, "formation_energy_eV_per_atom": -0.645, "structure_is_from": "Alexandria"}, {"formula": "ScAu4", "space_group": "I4/m", "share_of_atoms": 0.111, "formation_energy_eV_per_atom": -0.582, "structure_is_from": "the Materials Project"}], "energy_above_that_mixture_meV_per_atom": 44}, "notes_on_the_results": {"notes": ["No lower state came from starting with parallel or opposed spins."]}, "run_times": {"relaxation_and_ground_state": ["The learned potential PET-MAD, first guess at the structure, which DFT may not use (9 atoms): 23 s on 4 vCPUs (AMD EPYC).", "r²SCAN single point, 3 runs (9 atoms): from 14 s (72 k-points, spin-polarised) to 15 s (240 k-points, light settings) on 4 vCPUs (AMD EPYC), summing to 43 s.", "r²SCAN single point, 9 runs: from 8 s (9 atoms, 240 k-points, spin-polarised, light settings) to 27 s (18 atoms, 120 k-points, spin-polarised, light settings) on 16 vCPUs (AMD EPYC), summing to 2.3 min.", "r²SCAN relaxation (9 atoms, 288 k-points, 5 steps): 12 s on 16 vCPUs (AMD EPYC).", "r²SCAN single point with band energies (9 atoms, 300 k-points, bands at 432 k-points): 19 s on 16 vCPUs (AMD EPYC).", "r²SCAN single point with density of states (9 atoms, 144 k-points, 1,152-point k-mesh for the density of states): 13 s on 16 vCPUs (AMD EPYC).", "r²SCAN+SOC single point with density of states (9 atoms, 144 k-points, 1,152-point k-mesh for the density of states): 38 s on 16 vCPUs (AMD EPYC).", "Together these used 63 vCPU-minutes."]}}